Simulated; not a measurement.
{"property": "hyperfine couplings of a paramagnetic defect, as ESR and ENDOR would see them", "host": "cubic BN", "formula": "BN", "defect": "S on a site of N next to a vacancy of B", "symbol": "S_N–v_B", "charge": 1, "spin_S": "1/2", "method": "Every coupling is calculated by DFT, and not measured, in the plane-wave PAW program VASP 6.6.1 (a patched build), with the tensors as in Szász, Hornos, Marsman and Gali (Phys. Rev. B 88, 075202). Each is under its method's name: the screened hybrid HSE06; DD-PBE0, an unscreened hybrid with a share of 1/ε∞ = 0.224 of exact exchange (with ε∞ from r²SCAN in our DFT code); the meta-GGA r²SCAN; or the GGA PBEsol. With less exact exchange a trapped carrier tends to spread further. The cell has 216 sites, on r²SCAN's lattice from our DFT code, with the Γ point alone, a cutoff of 400 eV and the PAW files B, N and S_GW. The starting structure and the spin came from an earlier search over sites, shapes and spins, in r²SCAN and HSE06 in our DFT code. HSE06 relaxed it at that spin, aiming at forces under 0.05 eV/Å. Each method was then made self-consistent at that one structure and spin, from HSE06's orbitals. The contact term includes VASP's perturbative term for the core's polarisation at B and N, which VASP finds with a GGA's potential in every method. It leaves out the frozen core's polarisation at S. The calculation is scalar-relativistic, with no spin–orbit coupling, and so has no g shift and no orbital term. It has no vibrations either. Nuclear spins, moments and abundances are from EasySpin's table, after Stone (IAEA INDC(NDS)-0658 and 0650).", "lab_check": "For nuclei other than transition-metal guests' own, the method passed its check against 73 measured couplings of 45 centres: HSE06's median error in a coupling's size was 7%, with 65 within 30%. DD-PBE0's was 7%, r²SCAN's 10% and PBEsol's 19%. HSE06's median error in 16 measured quadrupole couplings' sizes was 8%, and 58 of 71 centres had the point group of their source's model. Signs weren't checked, and many of the measured values were read from abstracts or from others' tables. Another 8 measured centres have no finished calculation.", "known_error": "In tests in HSE06 on a few centres, the largest coupling of the atom with the most spin changed by up to 7% in a cell twice as large (5 centres, in SiC, AlN, Si₃N₄ and HfO₂), by up to 3% with a higher cutoff and finer grids (9 centres), and by under 1% when relaxed further (10). In the first two of those tests, weaker couplings changed by up to 11% and 6%. All of those were at the Γ point. For five more centres in smaller cells of InGaZnO₄, In₂O₃ and ZnO, three of them at a mean-value point, the higher cutoff and finer grids changed none by over 4%. In narrower gaps the spin reaches further, and the errors are larger: for Se⁺ in Si, in PBEsol, 512 sites on a mesh changed the nearest Si's coupling by about 20%, and a weaker one by over a factor of two. Each PAW file was tested on a few small radicals or free ions, against all-electron X2C in PySCF in the same functional, with the coupling's operator by our own code. Each isotope below has VASP's error in a for the worst test with s-like spin, and for the worst with pure p or d spin, whose a comes from polarisation alone, where there was such a test. Those errors are percentages of the all-electron HSE06 value, and a positive one lies on the side away from zero. With p or d spin, much of r²SCAN's and PBEsol's difference from HSE06 in a is this error in the core's treatment, so b and the atoms' spins compare the functionals more fairly. The field gradients weren't tested in that way. Quadrupole couplings of B, Zn, Ga, Ge and In may be somewhat off. Searching 61 defects again, with three times the random moves, found a lower state at 7 of their 183 stable charges (4%).", "definitions": "Couplings are for H = S·A·I, with the state's whole spin S, and include the sign of the isotope's magnetic moment. The isotropic part a is the contact term. The axial part b is half of the dipolar principal value of largest size, so an axial tensor has a + 2b along its axis and a − b across it. At g = 2, 28.0 MHz splits a line by 1 mT. Vzz is the electric field gradient's principal value of largest size, and η is |Vxx − Vyy|/|Vzz|. In the methods other than HSE06, b and Vzz are from the principal values whose axes lie nearest to HSE06's. An atom's spin is the net spin, in electrons, of all the space that is nearer to it than to any other atom, so a vacancy's is shared among its neighbours. The parts by angular momentum are those within its PAW sphere, which misses much of a diffuse orbital and can take in some of a neighbour's. Places are in Å from the defect's middle. They and the axes are in the Cartesian frame of the primitive cell below. A small v is a vacancy.", "notes": ["In HSE06 the opposed spins add to -0.68, with up to -0.53 on one atom. If that is a further unpaired electron, and not just polarisation, one determinant isn't a pure spin state, and these couplings lack the projection on to one, which can change them by a third or more."], "structure_in_HSE06": {"in_words": "One S lies 0.43 Å from a 4-fold site of N, with 3 B at 1.88 to 1.89 Å and 3 N at 2.31 to 2.37 Å. A 4-fold site of B is empty, 1.14 Å from the S.", "atoms_as_element_x_y_z_spin": ["S 0.32 -0.34 -0.32 0.05", "N -1.29 -0.70 1.29 -0.53", "N -1.31 1.33 -0.72 0.60", "N 0.72 1.33 1.31 0.60", "B 1.54 -1.54 0.46 0.05", "B -0.46 -1.54 -1.54 0.05", "B 1.53 0.47 -1.53 -0.06"]}, "spin_on_all_atoms_by_element": {"HSE06": {"B": 0.03, "N": 0.92, "S": 0.05}, "DD-PBE0": {"B": 0.03, "N": 0.92, "S": 0.05}, "r²SCAN": {"B": 0.02, "N": 0.93, "S": 0.05}, "PBEsol": {"B": 0.07, "N": 0.89, "S": 0.05}}, "isotopes": {"³³S": {"I": "3/2", "γ/2π_MHz/T": 3.272, "Q_barn": -0.0678, "natural_abundance_percent": 0.76, "tests_on_radicals": {"with s-like spin": {"all_electron_a_in_HSE06_MHz": 230, "VASP's_error_percent": {"HSE06": 1, "r²SCAN": -3, "PBEsol": 3}}, "with pure p spin": {"all_electron_a_in_HSE06_MHz": 34.3, "VASP's_error_percent": {"HSE06": -1, "r²SCAN": -18, "PBEsol": 18}}, "VASP's_error_in_b_in_HSE06_percent": 0}}, "¹⁴N": {"I": "1", "γ/2π_MHz/T": 3.078, "Q_barn": 0.02044, "natural_abundance_percent": 99.632, "tests_on_radicals": {"with s-like spin": {"all_electron_a_in_HSE06_MHz": 127, "VASP's_error_percent": {"HSE06": 2, "r²SCAN": 13, "PBEsol": 5}}, "with pure p spin": {"all_electron_a_in_HSE06_MHz": 26.2, "VASP's_error_percent": {"HSE06": 6, "r²SCAN": 67, "PBEsol": 22}}, "VASP's_error_in_b_in_HSE06_percent": 3}}, "¹¹B": {"I": "3/2", "γ/2π_MHz/T": 13.663, "Q_barn": 0.04059, "natural_abundance_percent": 80.1, "tests_on_radicals": {"with s-like spin": {"all_electron_a_in_HSE06_MHz": 375, "VASP's_error_percent": {"HSE06": 1, "r²SCAN": 2, "PBEsol": 4}}, "with pure p spin": {"all_electron_a_in_HSE06_MHz": -22.0, "VASP's_error_percent": {"HSE06": 99, "r²SCAN": -81, "PBEsol": 5}}, "VASP's_error_in_b_in_HSE06_percent": 2}}}, "about_the_shells": "No symmetry was imposed on the runs. The approximate point group has those of the crystal's operations that keep the nearby atoms within 0.07 Å (0.2 Å in a flexible network, if its bonds match), and the main spins and their couplings within 15%, in HSE06 or on a mesh if one was run. Spins and tensors are averaged over it, since the supercell and its k-point often have less symmetry than the defect. Where they split like nuclei by more than that, the group found is too low. A shell is the nuclei of one element that lie about as far from the defect's middle and whose principal values match within about 5% of the largest, by symmetry or by chance. Its values are their mean, and its place, neighbours and axis are those of one of them. Only the defect's own atoms, those with the most spin and the most strongly coupled are given, and none that lies nearly as close to the defect's image in the next cell. The values are for one frozen structure, whose spin can be gathered on fewer atoms than ESR finds. A real centre that hops or tunnels between like distortions shows their average, and one on another of the host's sites may differ.", "approximate_point_group": "Cs", "shells": [{"nucleus": "³³S", "count": 1, "role": "the defect's own", "place_Å": "0.32 -0.34 -0.32", "from_the_nearest_atom_with_the_most_spin_Å": 2.37, "neighbours": "3 B at 1.88 to 1.89 Å", "spin_on_each_atom": {"HSE06": 0.052, "DD-PBE0": 0.052, "r²SCAN": 0.052, "PBEsol": 0.049}, "spin_in_its_sphere_in_HSE06": {"s": 0.012, "p": 0.032, "d": 0.009}, "isotropic_a_MHz": {"HSE06": 61.2, "DD-PBE0": 60.2, "r²SCAN": 61.2, "PBEsol": 36.2}, "axial_b_MHz": {"HSE06": 10.3, "DD-PBE0": 10.2, "r²SCAN": 9.8, "PBEsol": 6.89}, "principal_values_in_HSE06_MHz": [81.8, 58.4, 43.5], "axis_of_b_in_HSE06": "-0.23 0.95 0.23", "quadrupole_coupling_eQVzz/h_MHz": {"HSE06": -14.1, "DD-PBE0": -14.4, "r²SCAN": -14.5, "PBEsol": -20.5}, "η_in_HSE06": 0.05}, {"nucleus": "¹⁴N", "count": 2, "role": "the one with the most spin in HSE06", "place_Å": "-1.31 1.33 -0.72", "neighbours": "3 B at 1.53 to 1.55 Å", "spin_on_each_atom": {"HSE06": 0.604, "DD-PBE0": 0.595, "r²SCAN": 0.559, "PBEsol": 0.397}, "spin_in_its_sphere_in_HSE06": {"s": 0.024, "p": 0.438}, "isotropic_a_MHz": {"HSE06": 46.9, "DD-PBE0": 45.0, "r²SCAN": 58.3, "PBEsol": 24.1}, "core's_part_of_a_in_HSE06_MHz": -32.9, "axial_b_MHz": {"HSE06": 33.0, "DD-PBE0": 32.6, "r²SCAN": 31.1, "PBEsol": 21.5}, "principal_values_in_HSE06_MHz": [113, 14.7, 13.0], "axis_of_b_in_HSE06": "0.61 -0.58 0.54", "quadrupole_coupling_eQVzz/h_MHz": {"HSE06": 2.79, "DD-PBE0": 2.73, "r²SCAN": 2.46, "PBEsol": 1.85}, "η_in_HSE06": 0.04}, {"nucleus": "¹⁴N", "count": 1, "place_Å": "-1.29 -0.70 1.29", "from_the_nearest_atom_with_the_most_spin_Å": 2.86, "neighbours": "3 B at 1.53 to 1.56 Å", "spin_on_each_atom": {"HSE06": -0.526, "DD-PBE0": -0.516, "r²SCAN": -0.482, "PBEsol": -0.289}, "spin_in_its_sphere_in_HSE06": {"s": -0.025, "p": -0.385}, "isotropic_a_MHz": {"HSE06": -52.2, "DD-PBE0": -50.3, "r²SCAN": -59.6, "PBEsol": -24.6}, "core's_part_of_a_in_HSE06_MHz": 28.8, "axial_b_MHz": {"HSE06": -29.5, "DD-PBE0": -29.0, "r²SCAN": -27.6, "PBEsol": -16.5}, "principal_values_in_HSE06_MHz": [-111, -23.0, -22.4], "axis_of_b_in_HSE06": "0.61 0.50 -0.61", "quadrupole_coupling_eQVzz/h_MHz": {"HSE06": 2.53, "DD-PBE0": 2.48, "r²SCAN": 2.28, "PBEsol": 1.93}, "η_in_HSE06": 0.08}, {"nucleus": "¹¹B", "count": 1, "place_Å": "1.53 0.47 -1.53", "from_the_nearest_atom_with_the_most_spin_Å": 3.08, "neighbours": "3 N at 1.53 to 1.55 Å and 1 S at 1.89 Å", "spin_on_each_atom": {"HSE06": -0.056, "DD-PBE0": -0.056, "r²SCAN": -0.055, "PBEsol": -0.033}, "spin_in_its_sphere_in_HSE06": {"s": -0.006, "p": -0.036}, "isotropic_a_MHz": {"HSE06": -21.8, "DD-PBE0": -21.4, "r²SCAN": -25.6, "PBEsol": -11.9}, "core's_part_of_a_in_HSE06_MHz": 5.96, "axial_b_MHz": {"HSE06": -4.85, "DD-PBE0": -4.79, "r²SCAN": -4.84, "PBEsol": -2.91}, "principal_values_in_HSE06_MHz": [-31.5, -17.5, -16.4], "axis_of_b_in_HSE06": "0.56 0.61 -0.56", "quadrupole_coupling_eQVzz/h_MHz": {"HSE06": 1.12, "DD-PBE0": 1.11, "r²SCAN": 1.05, "PBEsol": 0.92}, "η_in_HSE06": 0.34}, {"nucleus": "¹¹B", "count": 2, "place_Å": "1.51 0.33 2.16", "from_the_nearest_atom_with_the_most_spin_Å": 1.54, "neighbours": "4 N at 1.54 to 1.56 Å", "spin_on_each_atom": {"HSE06": -0.006, "DD-PBE0": -0.005, "r²SCAN": -0.007, "PBEsol": 0.001}, "spin_in_its_sphere_in_HSE06": {"s": -0.004, "p": -0.01}, "isotropic_a_MHz": {"HSE06": -18.3, "DD-PBE0": -17.8, "r²SCAN": -20.3, "PBEsol": -10.7}, "core's_part_of_a_in_HSE06_MHz": 1.4, "axial_b_MHz": {"HSE06": 2.89, "DD-PBE0": 2.85, "r²SCAN": 2.58, "PBEsol": 1.98}, "principal_values_in_HSE06_MHz": [-21.8, -20.5, -12.5], "axis_of_b_in_HSE06": "-0.52 0.66 -0.54", "quadrupole_coupling_eQVzz/h_MHz": {"HSE06": -0.19, "DD-PBE0": -0.19, "r²SCAN": -0.21, "PBEsol": -0.22}}, {"nucleus": "¹¹B", "count": 2, "place_Å": "1.54 -1.54 0.46", "from_the_nearest_atom_with_the_most_spin_Å": 3.1, "neighbours": "3 N at 1.53 to 1.55 Å and 1 S at 1.88 Å", "spin_on_each_atom": {"HSE06": 0.047, "DD-PBE0": 0.047, "r²SCAN": 0.046, "PBEsol": 0.036}, "spin_in_its_sphere_in_HSE06": {"s": 0.004, "p": 0.029}, "isotropic_a_MHz": {"HSE06": 12.7, "DD-PBE0": 12.4, "r²SCAN": 15.0, "PBEsol": 6.76}, "core's_part_of_a_in_HSE06_MHz": -4.95, "axial_b_MHz": {"HSE06": 4.46, "DD-PBE0": 4.45, "r²SCAN": 4.52, "PBEsol": 3.42}, "principal_values_in_HSE06_MHz": [21.6, 9.17, 7.22], "axis_of_b_in_HSE06": "-0.59 0.60 -0.53", "quadrupole_coupling_eQVzz/h_MHz": {"HSE06": 1.17, "DD-PBE0": 1.16, "r²SCAN": 1.11, "PBEsol": 1.0}, "η_in_HSE06": 0.27}, {"nucleus": "¹¹B", "count": 2, "place_Å": "1.52 2.18 0.32", "from_the_nearest_atom_with_the_most_spin_Å": 1.53, "neighbours": "4 N at 1.53 to 1.56 Å", "spin_on_each_atom": {"HSE06": -0.007, "DD-PBE0": -0.007, "r²SCAN": -0.009, "PBEsol": -0.001}, "spin_in_its_sphere_in_HSE06": {"s": -0.004, "p": -0.012}, "isotropic_a_MHz": {"HSE06": -17.8, "DD-PBE0": -17.3, "r²SCAN": -19.7, "PBEsol": -10.0}, "core's_part_of_a_in_HSE06_MHz": 1.88, "axial_b_MHz": {"HSE06": 2.22, "DD-PBE0": 2.19, "r²SCAN": 1.95, "PBEsol": 1.42}, "principal_values_in_HSE06_MHz": [-21.0, -19.1, -13.4], "axis_of_b_in_HSE06": "-0.59 -0.54 0.60", "quadrupole_coupling_eQVzz/h_MHz": {"HSE06": -0.18, "DD-PBE0": -0.18, "r²SCAN": -0.21, "PBEsol": -0.24}}, {"nucleus": "¹¹B", "count": 2, "place_Å": "-2.12 2.14 0.32", "from_the_nearest_atom_with_the_most_spin_Å": 1.55, "neighbours": "4 N at 1.55 to 1.58 Å", "spin_on_each_atom": {"HSE06": -0.003, "DD-PBE0": -0.003, "r²SCAN": -0.005, "PBEsol": 0.001}, "spin_in_its_sphere_in_HSE06": {"s": -0.004, "p": -0.01}, "isotropic_a_MHz": {"HSE06": -16.4, "DD-PBE0": -16.0, "r²SCAN": -18.7, "PBEsol": -9.38}, "core's_part_of_a_in_HSE06_MHz": 1.48, "axial_b_MHz": {"HSE06": 2.77, "DD-PBE0": 2.73, "r²SCAN": 2.44, "PBEsol": 1.67}, "principal_values_in_HSE06_MHz": [-20.4, -18.0, -10.9], "axis_of_b_in_HSE06": "-0.56 0.47 0.68", "quadrupole_coupling_eQVzz/h_MHz": {"HSE06": 0.32, "DD-PBE0": 0.32, "r²SCAN": 0.32, "PBEsol": 0.29}, "η_in_HSE06": 0.11}], "agreement_between_methods": {"about": "Each is against HSE06. The overlap is 1 − Σ|s − s′|/Σ(|s| + |s′|) over all atoms, and is 1 where their spins are the same. The counts and the mean are over the shells above that have a principal value of 5 MHz or more in HSE06, and the mean is of the changes' sizes, in the principal value whose axis lies nearest to that of HSE06's largest. DD-PBE0 has nearly HSE06's share of exact exchange in this host, so their agreement is little test.", "DD-PBE0": {"overlap_of_the_atoms'_spins": 0.99, "shells_with_the_same_sign_of_a": "8 of 8", "same_strongest_shell": true, "mean_change_in_the_largest_principal_value_percent": 2}, "r²SCAN": {"overlap_of_the_atoms'_spins": 0.95, "shells_with_the_same_sign_of_a": "8 of 8", "same_strongest_shell": true, "mean_change_in_the_largest_principal_value_percent": 7}, "PBEsol": {"overlap_of_the_atoms'_spins": 0.79, "shells_with_the_same_sign_of_a": "8 of 8", "same_strongest_shell": true, "mean_change_in_the_largest_principal_value_percent": 41}}, "host_crystal": {"space_group": "F-43m", "primitive_cell_Å": ["1.8049 -1.8049 0.0000", "-1.8049 0.0000 -1.8049", "1.8049 1.8049 0.0000"], "supercell_matrix": [[-3, 0, 3], [-3, 0, -3], [-3, -6, -3]], "nearest_image_Å": 10.8}, "run_times": ["a rough start in PBEsol or PBEsol+U, an HSE06 relaxation, and the couplings in HSE06 and then in the three other methods, in VASP (215 atoms): 1,429 s on 16 vCPUs (Intel Xeon)."]}